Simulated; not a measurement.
{"property": "formation energy and charge levels of a defect in a 2D semiconductor or insulator", "host": "monolayer PtSe₂ (1T)", "formula": "PtSe2", "defect": "Au on a site of Pt beside O on a site of Se", "symbol": "Au_Pt–O_Se", "series": ["Atoms on a site of Pt, beside O on a site of Se, in monolayer PtSe₂, with what is put in changing", "Monolayers with Au on the site of a cation beside O on the site of an anion, with the host changing"], "method": "Plane-wave PAW DFT in our DFT code, on a free-standing monolayer that repeats only in its plane, with no symmetry and no vibrations. r²SCAN+rVV10 made 79 rough relaxations in a cell of 36 sites at one k-point, from different sites, remade bonds, random moves and net spins, and from the lowest neutral shapes among 120 relaxations in a learned potential. The search had no starts from the learned potential PET-MAD. In 3,051 other cases its starts gave a neutral form over 0.1 eV (4% of a typical gap) below the other first starts' in 1.0%, and such a form of another defect in 2.4%. That test covered only neutral states. r²SCAN+rVV10 relaxed the lowest few at each charge in the main cell of 75 sites at Γ, and HSE06, which has no dispersion here, relaxed the lowest few of those, and each charge's shape at the next. r²SCAN+rVV10 also tried HSE06's lowest. rev-vdW-DF2 relaxed only r²SCAN+rVV10's lowest, or failing that HSE06's. Each of these three functionals has its own lattice, which is held. Forces were brought under 0.025 eV/Å. The charges from −2 to +2 were tried. The screened hybrid is a single point on HSE06's structure. It is r²SCAN with a share of exact exchange that follows the sheet's calculated screening, from 6% at short range to 100% at long range. Spin–orbit coupling is only in the values that name it, which are single points with any moment along the normal. Each listed charge's lowest state in the main cell was tested by our DFT code's search for lower electronic states. A charged cell is corrected to a lone defect by our own form of the dielectric-slab correction (after Komsa and others, Phys. Rev. X 4, 031044), with r²SCAN+rVV10's static polarisabilities and the far atoms' potentials.", "lab_check_and_known_error": "This kind missed its lab check for levels, sites and ionisation energies, and passed it for the type of doping. The levels were measured by tunnelling in Mo and W dichalcogenides on substrates, while these sheets are free, and are themselves uncertain by 0.1 to 0.35 eV. With spin–orbit shifts added, HSE06's one-electron levels missed 21 measured depths by 0.30 eV on average (14% of the gap, against a mark of 10%), mostly by being shallower, and ordered 87% of clearly different pairs rightly. Its charge transition levels missed 12 by 0.29 eV (15%), the screened hybrid's by 0.27 (14%), and both ordered only 55% rightly. HSE06 had the measured type of doping in 24 of 26 cases, and the site, shape or spin in 10 of 14, some of them measured on thicker crystals, and two hosts' ionisation energies missed by 3% on average. Before doubtful measurements were set aside those were 25 of 29, 10 of 15 and, for three hosts, 6%. No formation energy was checked against a measurement. In r²SCAN+rVV10, and mostly in Mo and W dichalcogenides, a cell about twice as large moved formation energies and levels by 0.02 eV on average (under 1% of the mean energy or gap), though a shallow carrier's can move by 0.2. In that functional VASP repeated 49 formation energies to 0.02 eV on average (0.7% of their mean size), and 99 levels to under 0.01 eV (0.3% of the gap). In 59 cases from across this kind, a search with three times the starts found an HSE06 state that was over 0.1 eV lower (4% of a typical gap) at 10 of 195 charges, by up to 0.85 eV, though at none in a Mo or W dichalcogenide.", "definitions": "A defect counts as named while its guests stay near their sites and no other atom leaves its own by most of a bond. Other defects of the same atoms, such as swaps, weren't searched in full. Charge transition levels are thermodynamic, between the lowest shapes and spins found at each charge, and include the weakly screened energy of charging a sheet in vacuum. Of the band gaps, only the screened hybrid's and G₀W₀'s have that energy too, so a level just beyond another method's edge (a negative depth) can be inside a free sheet's gap. The screened hybrid's depths can be a few tenths of an eV too large, as its gap is mostly wider than G₀W₀'s and lacks spin–orbit coupling. A substrate or a dielectric would narrow the gap, and make donors and acceptors shallower. A carrier spreads over the cell if its mean weight on the outer half of the atoms is over 60% of that on all. A charge that is only such a carrier isn't counted, and a method that doesn't hold a charge has no value for its levels. A defect that is positive at mid-gap acts as a donor, and one that is negative as an acceptor, while a neutral one may still be a deep trap. There two charges are given where a level lies within 0.1 eV, and a neutral defect's spread carrier counts as given up. The screening length is 2π times the in-plane polarisability. One-electron levels are Kohn–Sham eigenvalues above that method's valence band, aligned by the far atoms with no charge correction. They're among the ten bands on either side of the last filled one, less those that spread over the cell. Without spin or spin–orbit coupling each holds two electrons. HSE06's solid reservoirs have r²SCAN+rVV10's cells, which are scaled to its own minimum unless they hold layers, chains or molecules. In a limit that is rich in one of the host's elements, the monolayer sets the other's, and no further compound is considered. A method in which the monolayer is unstable against its elements has no such limits. Heights count from the bent sheet, and nearest atoms are in Å from the defect's middle, with z along the normal. Moments are Hirshfeld's. A small v is a vacancy.", "notes": ["HSE06 suits metals poorly, so its formation energies that rest on metallic Pt are less sure, though the levels don't rest on that. In HSE06, r²SCAN+rVV10 and rev-vdW-DF2 that metal has a cohesion of about 4.9, 6.1 and 5.9 eV an atom.", "In r²SCAN+rVV10 the level to the charge +2 lies well inside the valence band, and isn't listed.", "In HSE06 the level to the charge -2 lies well inside the conduction band, and isn't listed."], "host_values": {"lattice_constants_Å": {"HSE06": [3.692], "r²SCAN+rVV10": [3.684], "rev-vdW-DF2": [3.719]}, "bonds_in_HSE06_Å": {"Pt–Se": [2.5]}, "band_gap_eV": {"HSE06": 1.98, "screened hybrid": 2.47, "r²SCAN+rVV10": 1.57, "rev-vdW-DF2": 1.3, "r²SCAN+rVV10 with spin–orbit coupling": 1.4, "G₀W₀ from r²SCAN, on HSE06's structure": 2.35}, "valence_band_from_the_vacuum_eV": {"HSE06": -6.13, "screened hybrid": -6.44, "r²SCAN+rVV10": -5.95, "rev-vdW-DF2": -5.86, "r²SCAN+rVV10 with spin–orbit coupling": -5.75}, "static_screening_length_in_r²SCAN+rVV10_Å": 45.9, "formation_energy_eV_per_formula_unit": {"HSE06": -1.55, "r²SCAN+rVV10": -1.06, "rev-vdW-DF2": -0.88}}, "formation_energy_when_neutral_eV": {"from fcc Au, O₂ gas, fcc Pt and solid Se (P3_121)": {"HSE06": 2.89, "r²SCAN+rVV10": 2.04, "rev-vdW-DF2": 1.72}, "on the two limits": "They are lower bounds, since a guest's own compounds with the host's elements may form first, which can raise them by several eV.", "Pt-rich, with Au from fcc Au and O from O₂ gas": {"HSE06": 2.11, "r²SCAN+rVV10": 1.51, "rev-vdW-DF2": 1.28}, "Se-rich, with Au from fcc Au and O from O₂ gas": {"HSE06": 1.34, "r²SCAN+rVV10": 0.97, "rev-vdW-DF2": 0.84}}, "energy_to_part_it_into_its_two_neutral_defects_eV": {"HSE06": 0.27, "r²SCAN+rVV10": 0.24, "rev-vdW-DF2": 0.22}, "charge_with_the_Fermi_level_at_mid_gap": {"HSE06": "0", "screened hybrid": "0", "r²SCAN+rVV10": "0", "rev-vdW-DF2": "0"}, "charges_stable_within_the_gap": {"HSE06": [1, 0, -1], "screened hybrid": [1, 0, -1]}, "charge_transition_levels": [{"transition": "(+1/0)", "from_the_vacuum_eV": {"HSE06": -5.87, "screened hybrid": -5.84, "r²SCAN+rVV10": -5.78, "rev-vdW-DF2": -5.74, "r²SCAN+rVV10 with spin–orbit coupling": -5.76}, "above_the_valence_band_eV": {"HSE06": 0.26, "screened hybrid": 0.6, "r²SCAN+rVV10": 0.17, "rev-vdW-DF2": 0.12, "r²SCAN+rVV10 with spin–orbit coupling": -0.01}, "below_the_conduction_band_eV": {"HSE06": 1.72, "screened hybrid": 1.87, "r²SCAN+rVV10": 1.4, "rev-vdW-DF2": 1.19, "r²SCAN+rVV10 with spin–orbit coupling": 1.4}}, {"transition": "(0/-1)", "from_the_vacuum_eV": {"HSE06": -5.0, "screened hybrid": -4.93, "r²SCAN+rVV10": -4.87, "rev-vdW-DF2": -4.89, "r²SCAN+rVV10 with spin–orbit coupling": -4.85}, "above_the_valence_band_eV": {"HSE06": 1.13, "screened hybrid": 1.51, "r²SCAN+rVV10": 1.08, "rev-vdW-DF2": 0.97, "r²SCAN+rVV10 with spin–orbit coupling": 0.91}, "below_the_conduction_band_eV": {"HSE06": 0.85, "screened hybrid": 0.96, "r²SCAN+rVV10": 0.49, "rev-vdW-DF2": 0.34, "r²SCAN+rVV10 with spin–orbit coupling": 0.49}}], "agreement_of_the_methods": "HSE06, r²SCAN+rVV10 and rev-vdW-DF2 agree on the sign of the formation energy from the elements, and span 1.17 eV, or 40% of the largest. HSE06, screened hybrid, r²SCAN+rVV10 and rev-vdW-DF2 agree on its charge at mid-gap. From the vacuum, the 4 functionals' (+1/0) levels span 0.13 eV, or 7% of HSE06's gap. From the vacuum, the 4 functionals' (0/-1) levels span 0.13 eV, or 7% of HSE06's gap.", "states": [{"charge": 1, "method": "HSE06", "net_spin_μB": 0, "structure": "One Au lies 0.07 Å along the normal and 0.14 Å sideways from a site of Pt, with 1 O at 2.16 Å and 5 Se at 2.51 (×2), 2.53 and 2.55 (×2) Å. One O lies 0.58 Å inwards from a site of Se, with 1 Au at 2.16 Å and 2 Pt at 2.18 Å. The two sites are 2.50 Å apart. The Au and the O are 2.16 Å apart.", "Bader_charges_e": ["Au +0.36", "O -0.88"], "one_electron_levels_in_the_gap_eV": {"HSE06": ["1.17: empty, 58% on Se, 20% on Au, 12% on O, 11% on Pt", "1.26: empty, 72% on Se, 18% on Au, 10% on Pt"], "r²SCAN+rVV10 with spin–orbit coupling": ["0.55 (×2): empty", "0.67 (×2): empty"]}, "charge_correction_eV": 0.72, "nearest_atoms": ["Au 0.00 -1.01 -0.16", "O 0.00 1.01 0.60", "Pt 1.76 2.01 -0.19", "Pt -1.76 2.01 -0.19", "Se 1.83 -2.12 1.23", "Se -1.83 -2.12 1.23", "Se 0.00 -3.24 -1.30", "Se 1.91 -0.09 -1.53", "Se -1.91 -0.09 -1.53", "Se 0.00 3.17 -1.51", "Se 1.78 4.09 1.19", "Se -1.78 4.09 1.20", "Se 3.59 0.99 1.20", "Se -3.59 0.99 1.20", "Pt 1.84 -4.31 -0.01", "Pt -1.84 -4.31 -0.01", "Pt 3.69 -1.14 -0.10", "Pt -3.69 -1.14 -0.10"], "next_states_found": [{"higher_by_eV": {"HSE06": 0.17}, "net_spin_μB": 0, "structure": "One Au lies on a site of Pt, with 5 Se at 2.49 (×4) and 2.86 Å. One O lies 0.39 Å inwards and 0.40 Å sideways from a site of Se, with 2 Pt at 2.09 Å. The two sites are 2.50 Å apart. The Au and the O are 2.69 Å apart. Its moments are opposed (a broken-symmetry state), so this isn't a true gap between multiplets."}, {"higher_by_eV": {"HSE06": 0.17}, "net_spin_μB": 2, "structure": "One Au lies on a site of Pt, with 5 Se at 2.49 (×4) and 2.93 Å. One O lies 0.37 Å inwards and 0.45 Å sideways from a site of Se, with 2 Pt at 2.08 Å. The two sites are 2.50 Å apart. The Au and the O are 2.75 Å apart."}]}, {"charge": 0, "method": "HSE06", "net_spin_μB": 1, "structure": "One Au lies 0.07 Å sideways from a site of Pt, with 5 Se at 2.50 (×4) and 2.79 Å. One O lies 0.47 Å inwards and 0.33 Å sideways from a site of Se, with 2 Pt at 2.09 Å. The two sites are 2.50 Å apart. The Au and the O are 2.54 Å apart.", "largest_moments_μB": ["Se 0.50", "Au 0.17", "O 0.12"], "Bader_charges_e": ["Au +0.27", "O -0.89"], "one_electron_levels_in_the_gap_eV": {"HSE06": ["1.73: up, empty, 67% on Se, 17% on Pt, 16% on Au", "0.05: down, filled, 64% on Se, 22% on O, 13% on Pt", "1.20: down, empty, 65% on Se, 16% on Au, 11% on Pt, 9% on O", "1.79: down, empty, 67% on Se, 18% on Pt, 15% on Au"], "r²SCAN+rVV10 with spin–orbit coupling": ["0.09: filled", "0.73: empty", "1.10: empty", "1.17: empty"]}, "nearest_atoms": ["Au 0.00 -1.20 -0.09", "O 0.00 1.20 0.74", "Pt -1.73 1.96 -0.15", "Pt 1.73 1.96 -0.14", "Se -1.82 -2.32 1.21", "Se 1.82 -2.32 1.21", "Se 1.84 -0.17 -1.42", "Se -1.84 -0.17 -1.42", "Se 0.00 -3.62 -1.48", "Se 0.00 3.11 -1.49", "Se -1.78 4.04 1.22", "Se 1.78 4.04 1.22", "Se -3.55 0.88 1.23", "Se 3.55 0.88 1.23", "Pt -3.66 -1.25 -0.07", "Pt 3.66 -1.25 -0.07", "Pt -1.84 -4.48 -0.06", "Pt 1.84 -4.48 -0.06"]}, {"charge": -1, "method": "HSE06", "net_spin_μB": 0, "structure": "One Au lies on a site of Pt, with 4 Se at 2.48 Å. From it, that site's other neighbours are 1 Se at 3.10 Å. One O lies 0.37 Å inwards and 0.52 Å sideways from a site of Se, with 2 Pt at 2.06 Å. The two sites are 2.50 Å apart. The Au and the O are 2.78 Å apart.", "Bader_charges_e": ["Au +0.25", "O -0.89"], "one_electron_levels_in_the_gap_eV": {"HSE06": ["0.10: filled, 45% on Se, 35% on O, 16% on Pt", "0.53: filled, 81% on Se, 12% on Pt, 7% on Au"], "r²SCAN+rVV10 with spin–orbit coupling": ["0.25 (×2): filled", "0.50 (×2): filled"]}, "charge_correction_eV": 0.76, "nearest_atoms": ["Au 0.00 -1.31 -0.06", "O 0.00 1.31 0.86", "Pt -1.72 1.92 -0.11", "Pt 1.72 1.92 -0.11", "Se 1.80 -2.45 1.19", "Se -1.80 -2.45 1.19", "Se 1.80 -0.22 -1.36", "Se -1.80 -0.22 -1.36", "Se 0.00 3.06 -1.47", "Se 0.00 -3.97 -1.66", "Se -1.78 4.01 1.24", "Se 1.78 4.01 1.24", "Se 3.54 0.81 1.26", "Se -3.54 0.81 1.25", "Pt 3.65 -1.32 -0.06", "Pt -3.65 -1.32 -0.06", "Pt -1.84 -4.58 -0.10", "Pt 1.84 -4.58 -0.10"], "next_states_found": [{"higher_by_eV": {"HSE06": 0.59}, "net_spin_μB": 2, "structure": "One Au lies 0.05 Å along the normal and 0.11 Å sideways from a site of Pt, with 1 O at 2.37 Å and 5 Se at 2.61 (×2) and 2.64 (×3) Å. One O lies 0.55 Å inwards and 0.22 Å sideways from a site of Se, with 2 Pt at 2.11 Å and 1 Au at 2.37 Å. The two sites are 2.50 Å apart. The Au and the O are 2.37 Å apart."}]}], "lowest_neutral_shapes_of_the_search": [{"method": "r²SCAN+rVV10, roughly, in the small cell", "above_the_lowest_eV": 0.0, "net_spin_μB": 1, "structure": "One Au lies 0.06 Å sideways from a site of Pt, with 5 Se at 2.50 (×2), 2.52 (×2) and 2.78 Å. One O lies 0.47 Å inwards and 0.29 Å sideways from a site of Se, with 2 Pt at 2.12 Å. The two sites are 2.51 Å apart. The Au and the O are 2.49 Å apart."}, {"method": "r²SCAN+rVV10, roughly, in the small cell", "above_the_lowest_eV": 1.74, "net_spin_μB": 1, "structure": "One Se lies 0.29 Å outwards and 1.23 Å sideways from a site of Se, with 1 O at 1.76 Å, 1 Au at 2.46 Å and 1 Pt at 2.59 Å. From it, that site's other neighbours are 1 Pt at 3.81 Å. One Au lies 0.19 Å along the normal and 0.13 Å sideways from a site of Pt, with 5 Se at 2.46, 2.50 (×2), 2.53 and 2.88 Å. One O lies 0.41 Å outwards and 1.23 Å sideways from a site of Se, with 1 Se at 1.76 Å and 1 Pt at 2.19 Å. From it, that site's other neighbours are 1 Pt at 3.81 Å. The sheet bends by 0.1 Å across the cell. The Au and the O are 2.94 Å apart."}], "run_times": ["r²SCAN+rVV10 single point in our DFT code (36 atoms): 16 s on 4 vCPUs (AMD EPYC).", "r²SCAN+rVV10 rough relaxations of the search, up to eight in turn, in our DFT code, 17 runs (36 atoms): 82 to 1,653 s each on 4 vCPUs (AMD EPYC 9755).", "relaxations with a learned potential, and not DFT (36 atoms): 7 s on one shared H100.", "r²SCAN+rVV10 single point in our DFT code, 6 runs (75 atoms): 33 to 221 s each on 16 vCPUs (AMD EPYC, AMD EPYC 9755).", "r²SCAN+rVV10 relaxation in our DFT code, 12 runs (75 atoms): 129 to 430 s each on 16 vCPUs (AMD EPYC 9755, Intel Xeon 6975P-C).", "HSE06 single point in our DFT code (75 atoms): 195 s on 16 vCPUs (AMD EPYC).", "HSE06 relaxation in our DFT code, 12 runs (75 atoms): 15 to 33 s each on one H100.", "HSE06 search for a lower electronic state in our DFT code, 4 runs (75 atoms): 34 to 52 s each on one H100.", "r²SCAN+rVV10 search for a lower electronic state in our DFT code, 4 runs (75 atoms): 320 to 766 s each on 16 vCPUs (AMD EPYC 9755).", "screened hybrid single point in our DFT code (75 atoms): 23 s on one H200.", "screened hybrid single point with a search for a lower electronic state in our DFT code, 4 runs (75 atoms): 40 to 90 s each on one H100.", "rev-vdW-DF2 single point in our DFT code (75 atoms): 33 s on 16 vCPUs (AMD EPYC).", "rev-vdW-DF2 relaxation with a search for a lower electronic state in our DFT code, 4 runs (75 atoms): 69 to 625 s each on 16 vCPUs (AMD EPYC 9755, Intel Xeon 6975P-C).", "r²SCAN+rVV10 spin–orbit single point in our DFT code (75 atoms): 12 s on one H100.", "r²SCAN+rVV10 spin–orbit single point with a search for a lower electronic state in our DFT code, 4 runs (75 atoms): 19 to 38 s each on one H100."]}